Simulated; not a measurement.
{"formula": "TiV4Ru5", "space_group": "P4/mmm", "property": "electric field gradients and quadrupole couplings", "method": {"name": "r²SCAN", "program": "dft", "known_error": "In our tests on 74 crystals, none a known magnet or with a U, 83 quadrupole couplings lay typically 10% from the measured ones, but small ones can be far off, and in four salts with nearly degenerate d orbitals Fe's Mössbauer splittings were mostly 1.6 to 3 times too large."}, "notes": ["The gradients are for atoms at rest. Vzz is the tensor's principal value of largest size. A coupling is the size of eQVzz/h, for the isotope's tabulated quadrupole moment Q (Stone, IAEA, INDC(NDS)-0833, 2021). A site's number counts its element's sites in the structure's order.", "The gradients are those of the magnetic state, whose order, uneven filling of the orbitals or slight distortion can give a site a gradient or an asymmetry that the structure's symmetry forbids. Where it makes a site's atoms differ, the largest is given. An NQR line leaves out the hyperfine field of that order, which would split it.", "The remaining notes are on the crystal's structure and ground state.", "r²SCAN can give a metal moments that are too large, or that the real one lacks, and can choose the wrong order."], "caution": "Some of these results are doubtful; see the notes after them.", "values": {"sites": {"Ti": {"Vzz_1e21_V_per_m2": 0.24, "asymmetry": 0.0, "isotope": "49Ti", "quadrupole_coupling_size_MHz": 1.42, "highest_NQR_line_MHz": 0.304}, "V1": {"Vzz_1e21_V_per_m2": -0.29, "asymmetry": 0.0, "Vzz_axis": "along c", "isotope": "51V", "quadrupole_coupling_size_MHz": 0.36, "highest_NQR_line_MHz": 0.077}, "V2": {"Vzz_1e21_V_per_m2": 0.14, "asymmetry": 0.0, "Vzz_axis": "along c", "isotope": "51V", "quadrupole_coupling_size_MHz": 0.177, "highest_NQR_line_MHz": 0.038}, "Ru1": {"Vzz_1e21_V_per_m2": -1.24, "asymmetry": 0.0, "isotope": "101Ru", "quadrupole_coupling_size_MHz": 13.8, "highest_NQR_line_MHz": 4.14}, "Ru2": {"Vzz_1e21_V_per_m2": 1.78, "asymmetry": 0.0, "isotope": "101Ru", "quadrupole_coupling_size_MHz": 19.8, "highest_NQR_line_MHz": 5.94}, "Ru3": {"Vzz_1e21_V_per_m2": -0.82, "asymmetry": 0.0, "isotope": "101Ru", "quadrupole_coupling_size_MHz": 9.09, "highest_NQR_line_MHz": 2.73}}}, "structure": {"cell": {"a": 3.01, "c": 15.045}, "sites": [["Ti", "1a", 0, 0, 0], ["V", "2g", 0, 0, 0.2027], ["V", "2g", 0, 0, 0.4012], ["Ru", "1d", 0.5, 0.5, 0.5], ["Ru", "2h", 0.5, 0.5, 0.1023], ["Ru", "2h", 0.5, 0.5, 0.3018]], "relaxed_in": "r²SCAN", "starting_structure": "a calculated one from the Alexandria database"}, "ground_state": {"method": "r²SCAN", "program": "dft", "energy_above_hull_meV_per_atom": 27, "magnetic_order": "ferromagnetic", "kind_of_order_is_decided_in_this_method": false}, "notes_on_the_results": {"notes": ["At V2, a coarser mesh of k-points changes the gradient by 6%.", "By Löwdin's projections, V1's d orbitals hold 3.79 electrons, and dxy + dx²−y² − (dxz + dyz)/2 − dz² is −0.01, with z along the axis of Vzz; V2's d orbitals hold 3.80 electrons, and dxy + dx²−y² − (dxz + dyz)/2 − dz² is +0.01, with z along the axis of Vzz. These counts move charge from anions to cations, so they compare only between sites with like neighbours, and to about 0.03 electron. A positive imbalance makes Vzz more positive, but uneven p orbitals, which aren't counted, often outweigh it.", "At Ti, Ru1, Ru2 and Ru3, a coarser mesh of k-points may change the gradient by up to a quarter, or by 0.04 × 10²¹ V/m² where it is small.", "The remaining notes are on the crystal's structure and ground state.", "The magnetic order is undecided, since the lowest states are too close to rank with confidence."]}, "run_times": {"this_property": ["r²SCAN single point with electric field gradients, 2 runs (10 atoms, spin-polarised): 42 s (1,350 k-points) and 61 s (2,888 k-points) on 16 vCPUs (AMD EPYC).", "r²SCAN single point (10 atoms, 676 k-points, spin-polarised): 18 s on 16 vCPUs (AMD EPYC).", "Together these used 32 vCPU-minutes."]}}